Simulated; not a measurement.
{"formula": "YCoZn4", "space_group": "F-43m", "property": "electric field gradients and quadrupole couplings", "method": {"name": "r²SCAN", "program": "dft", "known_error": "In our tests on 74 crystals, none a known magnet or with a U, 83 quadrupole couplings lay typically 10% from the measured ones, but small ones can be far off, and in four salts with nearly degenerate d orbitals Fe's Mössbauer splittings were mostly 1.6 to 3 times too large."}, "notes": ["The gradients are for atoms at rest. Vzz is the tensor's principal value of largest size. A coupling is the size of eQVzz/h, for the isotope's tabulated quadrupole moment Q (Stone, IAEA, INDC(NDS)-0833, 2021).", "The remaining notes are on the crystal's structure and ground state.", "r²SCAN puts the magnetic metals Cr, Fe and Co too low in energy beside many of their compounds, so one that has been made can seem unstable, most of all where that element is among its competing phases.", "r²SCAN can give a metal moments that are too large, or that the real one lacks, and can choose the wrong order."], "caution": "Some of these results are doubtful; see the notes after them.", "structure": {"cell": {"a": 7.193}, "sites": [["Y", "4a", 0, 0, 0], ["Co", "4c", 0.25, 0.25, 0.25], ["Zn", "16e", 0.6239, 0.6239, 0.6239]], "relaxed_in": "r²SCAN", "starting_structure": "a calculated one from the Alexandria database"}, "values": {"sites": {"Y": {"Vzz_1e21_V_per_m2": -0.61, "asymmetry": 0.0}, "Co": {"Vzz_1e21_V_per_m2": 0.19, "asymmetry": 0.0, "isotope": "59Co", "quadrupole_coupling_size_MHz": 1.94, "highest_NQR_line_MHz": 0.416}, "Zn": {"Vzz_1e21_V_per_m2": -1.11, "asymmetry": 0.0, "Vzz_axis": "along ⟨111⟩", "isotope": "67Zn", "quadrupole_coupling_size_MHz": 3.27, "highest_NQR_line_MHz": 0.982}}}, "ground_state": {"method": "r²SCAN", "program": "dft", "energy_above_hull_meV_per_atom": 126, "magnetic_order": "antiferromagnetic"}, "notes_on_the_results": {"notes": ["Among the atoms of Zn, Vzz lies along 4 different directions.", "At Y and Co, a coarser mesh of k-points may change the gradient by up to a quarter, or by 0.04 × 10²¹ V/m² where it is small.", "The gradients are those of the magnetic state, whose order, uneven filling of the orbitals or slight distortion can give a site a gradient or an asymmetry that the structure's symmetry forbids. Where it makes a site's atoms differ, the largest is given. Vzz runs from −1.11 to −0.80 at Zn. An NQR line leaves out the hyperfine field of that order, which would split it.", "The remaining notes are on the crystal's structure and ground state.", "In its magnetic order, a distortion strains the crystal by up to 0.5%, which is averaged out in the structure that is given."]}, "run_times": {"this_property": ["r²SCAN single point with electric field gradients, 2 runs (12 atoms, spin-polarised): 35 s (500 k-points) and 52 s (1,323 k-points) on 16 vCPUs (Intel Xeon)."]}}